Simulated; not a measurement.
{"formula": "Tl3AsO4", "space_group": "P6_3", "property": "electronic permittivity and Born charges", "method": {"name": "HSE06 perturbation theory, with the ions held, on the structure from r²SCAN", "program": "dft", "known_error": "In our tests of HSE06 on 19 crystals without moments, the electronic permittivity was typically 2% from the measured one, and at worst 35% too low."}, "notes": ["The indices and the reflectance, at normal incidence, hold well below the gap and above the vibrations, and the polarisability is by Clausius and Mossotti's relation. A single permittivity is a mean over directions, and the single index and the reflectance follow from the mean electronic permittivity. The principal indices are listed lowest first, and the birefringence is their spread.", "Tensors have x along a and y in the plane of a and b, and a Born tensor is that of the atom at its site's listed position, with a row for each direction of the field. An element's sites are numbered in the structure's order.", "The structure's stability wasn't tested in HSE06.", "The values leave out spin–orbit coupling.", "The remaining notes are on the crystal's structure and ground state.", "The gap in r²SCAN is typically 20 to 30% too narrow, by our tests."], "structure": {"cell": {"a": 8.737, "c": 5.206}, "sites": [["Tl", "6c", 0.089, 0.3623, 0], ["As", "2b", "1/3", "2/3", 0.4849], ["O", "2b", "1/3", "2/3", 0.1552], ["O", "6c", 0.1249, 0.5253, 0.5853]], "relaxed_in": "r²SCAN", "starting_structure": "a calculated one from the Materials Project"}, "values": {"electronic_permittivity": 4.08, "refractive_index": 2.02, "principal_refractive_indices": [2.006, 2.006, 2.05], "birefringence": 0.045, "reflectance_below_the_gap": 0.114, "electronic_polarisability_Å3_per_formula_unit": 20.8, "electronic_permittivity_tensor": [[4.02, 0, 0], [0, 4.02, 0], [0, 0, 4.2]], "born_charges_e": [{"site": "Tl", "mean": 1.71, "tensor": [[1.73, 0.02, -0.04], [0.03, 1.74, -0.15], [-0.02, 0, 1.66]]}, {"site": "As", "mean": 3.56, "tensor": [[3.43, 0.2, 0], [-0.2, 3.43, 0], [0, 0, 3.83]]}, {"site": "O1", "mean": -2.28, "tensor": [[-2.08, -0.17, 0], [0.17, -2.08, 0], [0, 0, -2.67]]}, {"site": "O2", "mean": -2.14, "tensor": [[-2.52, -0.24, 0.13], [-0.23, -1.84, 0.54], [0.01, 0.65, -2.05]]}]}, "ground_state": {"method": "r²SCAN", "program": "dft", "energy_above_hull_meV_per_atom": 0, "magnetic_order": "none"}, "run_times": {"this_property": ["HSE06 single point (16 atoms, 12 k-points): 18 s on 16 vCPUs (AMD EPYC).", "HSE06 DFPT permittivity and Born charges with their ground state (16 atoms, 12 k-points, further k-points of its own for the field's response): 85 s on 16 vCPUs (AMD EPYC).", "Together these used 27 vCPU-minutes."]}}